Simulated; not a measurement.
{"formula": "AgCrSnSe2S2", "space_group": "Imm2", "property": "altermagnetism and spin splitting", "method": {"name": "r²SCAN", "program": "dft", "known_error": "Its classing of a given order agreed with a second analysis for all 137 antiferromagnets in our tests, so it is as sure as the calculated order and structure."}, "notes": ["The values leave out spin–orbit coupling.", "The remaining notes are on the crystal's structure and ground state.", "r²SCAN can choose the wrong magnetic order, or give one to a crystal that really has none."], "caution": "The crystal's structure or ground state is in some doubt; see the notes after the results.", "values": {"is_altermagnet": false, "largest_spin_moment_within_a_sphere_μB": 2.81, "best_other_order_less_best_altermagnet_meV_per_magnetic_atom": -26}, "structure": {"cell": {"a": 7.512, "b": 7.753, "c": 10.698}, "sites": [["Ag", "2a", 0, 0, 0], ["Ag", "2b", 0, 0.5, 0.2834], ["Cr", "4c", 0.2411, 0, 0.3981], ["Sn", "4d", 0, 0.2444, 0.6402], ["Se", "4c", 0.2554, 0, 0.1595], ["Se", "4d", 0, 0.2854, 0.8897], ["S", "4c", 0.2367, 0, 0.6271], ["S", "4d", 0, 0.2139, 0.4013]], "relaxed_in": "r²SCAN", "starting_structure": "a calculated one from the Materials Project"}, "ground_state": {"method": "r²SCAN", "program": "dft", "energy_above_hull_meV_per_atom": 12, "magnetic_order": "antiferromagnetic"}, "notes_on_the_results": {"notes": ["In the calculated order, spins are parallel out to 3.89 Å, and opposed in all of the Cr–Cr pairs at 6.61 Å and in none at 7.51 Å. The real crystal's pattern can be another.", "It isn't an altermagnet, since a translation takes one spin's atoms to the other's, which makes the two spins' bands the same at every k-point. Of the orders that were searched, the best altermagnet lies 26 meV per Cr higher. That compares the best order of each sort on the structure and k-points of the search's rougher runs, and so leaves out what each gains by relaxing.", "The remaining notes are on the crystal's structure and ground state.", "Without a U, the gap in r²SCAN of a compound with moments on an open d shell can be several times too narrow."]}}